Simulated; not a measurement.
{"formula": "CrGe2F6", "space_group": "C2/c", "property": "effective masses", "method": {"name": "r²SCAN+U+rVV10 without spin–orbit coupling or phonons, as the bare bands' conductivity masses, averaged over each edge's carriers at 300 K", "program": "The DFT code and BoltzTraP2 26.3.1"}, "notes": ["A carrier's mass is the harmonic mean over directions.", "The distance to the next band is the least at one k-point, among the states within 0.1 eV of the edge.", "The moments are held in their order, which a real crystal may have lost at 300 K. Another order, even of nearly the same energy, can halve or double a heavy mass.", "Values are capped at 50 mₑ. A heavier mass is only rough, and the interpolation's noise can make it far too light.", "These masses can depend strongly on the U, and with the same U two codes differed by a quarter in one of our tests. Real carriers in such a crystal may hop as small polarons, which are left out.", "The remaining notes are on the crystal's structure and ground state.", "In our tests on five chlorides and bromides, the gap in r²SCAN with a U was up to 1.5 eV too narrow. We have tested no fluoride, whose gap may be several eV too narrow.", "r²SCAN+U+rVV10 can choose the wrong magnetic order, or give one to a crystal that really has none."], "caution": "Some of these results are doubtful; see the notes after them.", "values": {"electron_mass_mₑ": 6.7, "electron_masses_by_direction_mₑ": {"at 7° from the normal to the bc plane": 2.6, "at 7° from c": 17, "along b": "over 50"}, "electron_density_of_states_mass_mₑ": 10, "effective_density_of_conduction_states_at_300_K_per_cm3": 8e+20, "distance_to_the_next_conduction_band_of_its_spin_eV": 0.0, "hole_mass_mₑ": 48, "hole_masses_by_direction_mₑ": {"at 7° from c": 19, "at 7° from the normal to the bc plane": "over 50", "along b": "over 50"}, "hole_density_of_states_mass_mₑ": 14, "effective_density_of_valence_states_at_300_K_per_cm3": 1.4e+21, "distance_to_the_next_valence_band_of_its_spin_eV": 0.0}, "structure": {"cell": {"a": 10.128, "b": 12.084, "c": 5.522, "beta": 119.03}, "sites": [["Cr", "4e", 0, 0.0907, 0.25], ["Ge", "8f", 0.175, 0.3829, 0.6702], ["F", "8f", 0.1126, 0.0788, 0.0401], ["F", "8f", 0.1415, 0.4806, 0.0147], ["F", "8f", 0.2066, 0.1424, 0.5223]], "relaxed_in": "r²SCAN+U+rVV10 (U = 1 eV on Cr)", "starting_structure": "a calculated one from the Alexandria database"}, "ground_state": {"method": "r²SCAN+U+rVV10", "program": "dft", "energy_above_hull_meV_per_atom": 202, "magnetic_order": "antiferromagnetic"}, "notes_on_the_results": {"notes": ["Electrons: 2.57 mₑ at 7° from the normal to the bc plane, 17.2 at 7° from c and 680 along b, with a harmonic mean of 6.68. Their density-of-states mass, with all bands and valleys, is 10.1 mₑ. At the edge's own wavevector, the next band of its spin lies 0.18 eV higher. Among the states within 0.1 eV of the edge, that vertical distance falls to zero.", "Holes: 19.4 mₑ at 7° from c, 87 at 7° from the normal to the bc plane and over 26000 along b, with a harmonic mean of 47.6. Their density-of-states mass, with all bands and valleys, is 14.4 mₑ. At the edge's own wavevector, the next band of its spin lies 0.05 eV lower. Among the states within 0.1 eV of the edge, that vertical distance falls to zero.", "HSE06 puts a band edge in another valley, so the masses may differ from these.", "The magnetic cell is twice as large as the crystal's primitive cell. That folds the bands, so the next band can be the same one, brought from another wavevector.", "The remaining notes are on the crystal's structure and ground state.", "Another structure of this formula, one from Alexandria in space group P-1, lies 71 meV per atom below the crystal."], "on_the_method": {"known_error": "We have no test on magnets or on bands as narrow as its electrons' and holes', whose masses depend strongly on the functional and the U, and whose real carriers often hop as small polarons."}}, "run_times": {"this_property": ["r²SCAN+U+rVV10 single point with band energies, 6 runs (36 atoms, 84 k-points, spin-polarised): from 28 s (bands at 2 k-points) to 4.5 min (bands at 320 k-points) on 16 vCPUs (AMD EPYC), summing to 14 min.", "BoltzTraP2, band interpolation and Boltzmann transport (36 atoms, 12 bands, 267 irreducible k-points): 6 s on 4 vCPUs (AMD EPYC).", "Together these used 3.7 vCPU-hours."]}}